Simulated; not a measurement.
{"formula": "SrAgSeF", "space_group": "P4/nmm", "property": "Seebeck coefficient against doping and temperature", "of": {"carriers": "electrons"}, "method": {"name": "Boltzmann equation at a constant relaxation time, on r²SCAN's bands with spin–orbit coupling", "program": "The DFT code and BoltzTraP2 26.3.1", "known_error": "In our only tests with gaps over 1 eV in r²SCAN, on three oxides and TiCoSb, whose gaps reach 2.2 eV, it fell short of all 14 measured coefficients, typically by a third. Our checks add no k-points between the lines that a note describes, so a value can occasionally be off by several times what they show, above all where many bands cross near an edge, as in a supercell."}, "notes": ["Each mass is that of one parabolic band with as many electrons and the same conductivity or Seebeck coefficient.", "The values without an axis are for grains of all orientations side by side.", "While one sign of carrier conducts, the coefficient depends on how the relaxation time changes with energy, and not on its length. The second set of values has scattering in proportion to the density of states, which in doped crystals missed measurements by more, nearly always falling short, and sometimes had the wrong sign.", "The highest power factor is sought among the dopings of 10¹⁷ to 10²¹ per cm³ that give the coefficient the carriers' own sign, and leave the Fermi level within 0.5 eV of the gap.", "Doping only moves the Fermi level in the static crystal's bands, which is crude at 10²¹ per cm³. Phonon drag and polarons are left out, and whether the crystal can be so doped or so heated isn't calculated.", "The remaining notes are on the crystal's structure and ground state.", "r²SCAN puts Cu's and Ag's filled d levels too high, so such a compound's gap is typically 0.6 to 1.1 eV too narrow, and can close."], "caution": "Some of these results are doubtful; see the notes after them.", "values": {"net_doping_per_cm3": [1e+18, 1e+19, 1e+20, 1e+21], "seebeck_coefficient_microvolt_per_K": {"300 K": [-342, -160, -46, null], "600 K": [-435, -243, -89, null], "900 K": [-491, -297, -126, null]}, "seebeck_coefficient_with_scattering_by_density_of_states_microvolt_per_K": {"300 K": [-294, -117, -19, null], "600 K": [-380, -189, -43, null], "900 K": [-430, -236, -68, null]}, "seebeck_coefficient_by_axis_microvolt_per_K": {"a": {"300 K": [-342, -160, -47, null], "600 K": [-435, -243, -91, null], "900 K": [-493, -299, -130, null]}, "c": {"300 K": [-342, -160, -45, null], "600 K": [-434, -241, -84, null], "900 K": [-486, -290, -114, null]}}, "conductivity_over_relaxation_time_1e18_per_ohm_m_s": {"300 K": [0.088, 0.85, 7.0, null], "600 K": [0.081, 0.79, 6.7, null], "900 K": [0.073, 0.72, 6.3, null]}, "conductivity_over_relaxation_time_by_axis_1e18_per_ohm_m_s": {"a": {"300 K": [0.098, 0.95, 7.8, null], "600 K": [0.09, 0.88, 7.5, null], "900 K": [0.082, 0.81, 7.1, null]}, "c": {"300 K": [0.068, 0.66, 5.4, null], "600 K": [0.062, 0.61, 5.1, null], "900 K": [0.056, 0.55, 4.6, null]}}, "undoped_seebeck_coefficient_microvolt_per_K": {"900 K": -475}, "undoped_seebeck_coefficient_with_scattering_by_density_of_states_microvolt_per_K": {"900 K": -816}, "undoped_seebeck_coefficient_by_axis_microvolt_per_K": {"a": {"900 K": -369}, "c": {"900 K": -900}}, "undoped_conductivity_over_relaxation_time_1e18_per_ohm_m_s": {"900 K": 0.00068}, "undoped_conductivity_over_relaxation_time_by_axis_1e18_per_ohm_m_s": {"a": {"900 K": 0.00082}, "c": {"900 K": 0.00041}}, "undoped_carriers_of_each_sign_per_cm3": {"900 K": 7300000000000000.0}, "fermi_level_above_the_conduction_band_bottom_eV": {"300 K": [-0.04, 0.04, 0.22, null], "600 K": [-0.13, 0.0, 0.21, null], "900 K": [-0.25, -0.07, 0.18, null]}, "conductivity_mass_in_electron_masses": {"300 K": [0.32, 0.33, 0.4, null], "600 K": [0.35, 0.36, 0.42, null], "900 K": [0.38, 0.39, 0.45, null]}, "seebeck_mass_in_electron_masses": {"300 K": [0.31, 0.31, 0.33, null], "600 K": [0.32, 0.32, 0.34, null], "900 K": [0.33, 0.33, 0.35, null]}, "highest_power_factor_over_relaxation_time_1e10_W_per_m_K2_s": {"300 K": 2.2, "600 K": 5.9, "900 K": 10}, "doping_at_that_power_factor_per_cm3": {"300 K": 1e+19, "600 K": 4e+19, "900 K": 7e+19}, "seebeck_coefficient_at_that_power_factor_microvolt_per_K": {"300 K": -137, "600 K": -139, "900 K": -146}, "gap_of_these_bands_eV": 1.47}, "structure": {"origin_choice": 2, "cell": {"a": 4.159, "c": 9.329}, "sites": [["Ag", "2a", 0.75, 0.25, 0], ["Sr", "2c", 0.25, 0.25, 0.3523], ["Se", "2c", 0.25, 0.25, 0.8025], ["F", "2b", 0.75, 0.25, 0.5]], "relaxed_in": "r²SCAN", "starting_structure": "a calculated one, made by putting other elements into a structure from the Materials Project or the Crystallography Open Database and relaxing it with the learned potential PET-OMat"}, "ground_state": {"method": "r²SCAN", "program": "dft", "energy_above_hull_meV_per_atom": 0, "magnetic_order": "none"}, "notes_on_the_results": {"notes": ["The bands have a gap of 1.47 eV, against a gap of 1.55 eV without spin–orbit coupling.", "Within 0.3 eV of their bottom, the conduction bands have minima at Γ (one valley).", "The sums count the calculated bands' states within 1.2 eV of the band edges, with BoltzTraP2's limit on the Fermi function's argument (fd._FD_XMAX) set to 60. For the second set, our script finds the mean squared velocity at each energy in bins of 0.005 meV, on up to eight randomly shifted k-meshes.", "BoltzTraP2 interpolated the bands from 461 k-points that symmetry leaves distinct, and misses further points near the edges by about 1 meV. The crystal's lattice planes lie up to 9.3 Å apart, so each k-point near a band edge was put on a line of 16 across the zone, at right angles to those planes. As a check, the sums were repeated with lines of half as many, and with a Fourier series that is smoother from one line to the next, each time with other random shifts. That changes the given tables of Seebeck coefficients and conductivities by 1% or less, with a coefficient's size taken as at least 86 μV/K and at most 500.", "The undoped values hang on the gap, and the coefficient above all on the assumption that electrons and holes have the same relaxation time. At 900 K they hold only for a perfect crystal, since a real one's defects can outnumber so few carriers. At 300 and 600 K so few carriers cross the gap that they aren't given.", "A null Seebeck coefficient at one doping is where the Fermi level would lie over 0.5 eV beyond the gap, which wasn't calculated."]}, "run_times": {"this_property": ["r²SCAN+SOC single point with band energies, 3 runs (8 atoms, 64 k-points): from 10 s (bands at 40 k-points) to 12 s (bands at 52 k-points) on 16 vCPUs (AMD EPYC), summing to 34 s.", "r²SCAN+SOC single point with band energies, 2 runs (8 atoms, 64 k-points): 2.4 min (bands at 167 k-points) and 3.3 min (bands at 166 k-points) on 4 vCPUs (Intel Xeon).", "BoltzTraP2, band interpolation and Boltzmann transport, 3 runs (8 atoms, 5 bands): from 11 s (251 irreducible k-points) to 13 s (461 irreducible k-points) on 4 vCPUs (AMD EPYC), summing to 36 s.", "BoltzTraP2, band interpolation and search for valleys (8 atoms, 5 bands, 134 irreducible k-points): 2 s on 4 vCPUs (AMD EPYC).", "Together these used 35 vCPU-minutes."]}}